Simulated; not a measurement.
{"fragment": "F2", "formula": "F2", "face": "γ-TiAl(110)", "about": "Part of a network of reactions for the thermal atomic layer deposition of TiAl on itself. The slab was cut from the crystal at rev-vdW-DF2's lattice (a = 2.808, c = 4.064 Å), and is 8.4 Å thick, with its lowest 57% of atoms held and Al outermost. Its indices are those of the usual four-atom cell, whose a is √2 times that one. In rev-vdW-DF2 it had the lowest surface energy, by only 1 to 3%, of 8 endings of 5 low-index faces that aren't polar, each in its smallest cell, at chemical potentials midway between those of the film's equilibria with its two neighbouring solids. In rev-vdW-DF2's tests of this slab with Cl, CO and an adatom, a finer k-mesh than the energies' moved an energy of adsorption by up to 0.02 eV (1.3%), a wider cell (where the site was the same) by 0.02 eV (1.4%), and more held layers by 0.09 eV (6.0%), where the percentages are of those energies' mean size. The film is taken to be this form of the crystal, though it may grow in another, or be amorphous. The clean slab has no moment in rev-vdW-DF2, but r²SCAN+rVV10 has a magnetic state that is 5 meV an atom lower, which isn't used.", "method": "Plane-wave PAW DFT. rev-vdW-DF2 made the structures and vibrations, from starts that learned potentials proposed, and r²SCAN+rVV10, optB88-vdW and RPBE are single points on those structures. optB88-vdW is close kin to rev-vdW-DF2, so their agreement shows little, and RPBE has no dispersion, so it binds large fragments too weakly. A star marks what is adsorbed. Each fragment is alone in its cell on a clean face, where a film that grows is crowded and rough. Energies are electronic, with no zero-point energy unless they say so. The slab is Al48Ti36, with its lowest 48 atoms held, in a cell of 1.37 nm² by 25 Å, with a dipole correction. Its k-mesh is 2×2 shifted for structures and 3×3 for energies, which are extrapolated from a Gaussian smearing of 0.2 eV. Each energy had a search for lower electronic states. rev-vdW-DF2's also tested for a magnet, and the other methods have spin only where it found one. Free molecules and solids were relaxed in rev-vdW-DF2 too, in cells and meshes of their own, and each method has one cutoff for them and the slab. Atoms count as bonded within 1.22 times the sum of their covalent radii plus 0.1 Å, and hollows of different stacking aren't told apart. Wavenumbers are with the slab held still, so by the reduced mass the stretch of a bond to one of its atoms is too low, by up to about half where that atom is much the lighter.", "search": "The learned potential PET-MAD relaxed 40 starts, which were made by docking it at random sites. Another learned potential relaxed 48 more starts. DFT relaxed 2 of the proposed structures.", "known_errors": ["Against 9 binding energies of H, O and small molecules on Ru, Rh and Ir, derived from measurements, the mean absolute error was 0.33 eV (29% of the mean size) in rev-vdW-DF2, 0.49 (43%) in r²SCAN+rVV10, 0.33 (29%) in optB88-vdW and 0.29 (25%) in RPBE. In rev-vdW-DF2, all of them were too strong. RPBE's error is mostly that of NH₃ and two alkanes, which it binds too weakly or not at all. In rev-vdW-DF2, 7 differences between them of over 0.2 eV (0.61 on average) were 25% off, and 100% had the right sign. So rev-vdW-DF2 missed our pass mark (0.2 eV and 25%, with differences under 50% off and 85% right in sign). Trends between faces are barely tested. No measured case had a halogen, a precursor or a large ligand, or was on Mo or a compound.", "A random 75 early fragments were searched again, about three times as hard and from another seed. In rev-vdW-DF2 that found a state over 0.1 eV lower (3% of a mean formation energy) in 6 of them, by at most 0.8 eV. The larger ones among them had had about 50 to 65 starts on PET-MAD, where later ones have 112."], "first_starts_that_became_something_else_on_PET-MAD": {"2 F*": 40}, "outcome": "No minimum was found in which it stays whole. In rev-vdW-DF2 the lowest of its starts relaxed to 2 F*.", "run_times": ["a search for a fragment's poses with the learned potential PET-MAD (86 atoms): 228 s on 16 vCPUs (Intel Xeon).", "relaxations with a learned potential, and not DFT (86 atoms): 8 s on one shared H100.", "rev-vdW-DF2 relaxation of a slab, 3 runs (84 to 86 atoms): 24 to 328 s each on 16 vCPUs (AMD EPYC, Intel Xeon).", "rev-vdW-DF2 single point on a slab, with a search for lower electronic states, 2 runs (84 atoms): 22 to 260 s each on 16 vCPUs (AMD EPYC).", "r²SCAN+rVV10 single point on a slab, with a search for lower electronic states (84 atoms): 85 s on 16 vCPUs (AMD EPYC).", "optB88-vdW single point on a slab, with a search for lower electronic states (84 atoms): 35 s on 16 vCPUs (AMD EPYC).", "RPBE single point on a slab, with a search for lower electronic states (84 atoms): 26 s on 16 vCPUs (AMD EPYC)."]}